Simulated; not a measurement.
{"subject": "A step of wet etching: the Ge–O bond of Ge(OH)₃–OGe(OH)₃, attacked in water by H₃PO₄, with 2 further water molecules", "context": "The cluster is a free molecule that stands for one site of GeO₂, with no lattice to hold it. The etchant is met in hot phosphoric acid. Clusters and etchants are crossed systematically, so this needn't be a workable etch, and one step's rate isn't a film's etch rate.", "cluster_smiles": "[OH][Ge]([OH])([OH])[O:2][Ge:1]([OH])([OH])[OH]", "etchant_smiles": "[OH:3]P(O)(O)=O", "numbered_atoms": "1 is the centre, 2 leaves it, and 3 or an atom like it attacks. Protons on N, O, S and halogens are free to move, so the names are of the starting forms.", "total_charge": 0, "method": {"search": "A learned potential (OrbMol-v2), with a correction for the solvent that we fitted to DFT, searched at random for the complexes, intermediates and saddles, with protons passing directly or by way of the other molecules. It kept only paths on which the named etchant breaks the named bond, though a water may bind the centre too, and which leave the cluster's other bonds whole. So an attack by another of the molecules, on another bond or on a capping group may be faster. Most of that search ran on a quicker network that we taught to copy the potential, which then refined the lowest. All structures are closed shells, so no path by way of radicals, or of the solid's own electrons and holes, was searched.", "structures_and_vibrations": "B3LYP-D4 in PySCF, in a C-PCM continuum of water with SMD's radii (but at least 2 Å for metals), then converged the lowest candidates, followed each saddle downhill to both its ends by relaxations in short steps, and gave the vibrations, by differences of its forces. Its basis is def2-SVP on H to F, and def2-TZVP on heavier atoms without the main groups' f functions, with diffuse functions on N, chalcogens and halogens. Every structure, vibration and energy here is from DFT or beyond. ", "energies": "Final energies are single points by PySCF, in the def2-TZVPD basis with density fitting, in SMD's continuum of water at 25 °C, with SMD18's radii for Br and I and at least 2 Å for each metal. Elements past Kr have def2's scalar-relativistic core potentials, and there is no other relativity, no spin–orbit coupling and no counterpoise correction. The second continuum is C-PCM, with 1.2 times the van der Waals radii (1.32 Å for H, and at least 2.4 Å for metals) and no surface tensions. The values in a vacuum are on the same structures. There most ions with two or more negative charges don't bind their last electrons, which only the basis holds in. CCSD(T) is a composite estimate of its basis limit in a vacuum, with ωB97M-V's solvation energy added: Hartree–Fock in quadruple zeta, MP2's correlation extrapolated from triple and quadruple zeta (both by PySCF), and Psi4's DLPNO-CCSD(T) less its local MP2 in triple zeta, with its normal cut-offs, but for a tight one on pairs and looser ones on triples. The bases are jun-cc-pV(n+d)Z for H, B to F and Al to Cl, cc-pwCVnZ for the d block, and aug-cc-pwCVnZ less its highest diffuse shell for the heavier p block, with core potentials from Cu on. The d block's outer cores and the heavier p block's d shells are correlated, and other cores are frozen. On 14 small reactions of ours, the local approximation was 0.014 eV (0.6% of their mean size) from canonical CCSD(T) on average, and at most 0.04 eV (3%), and bound every complex a little too weakly.", "charges_and_bond_orders": "Charges, Wiberg's bond orders (both in intrinsic atomic orbitals) and frontier levels are ωB97M-V's in SMD. Atoms are numbered by their lines in that point's own structure, and angles are in degrees.", "free_energies": "A free energy adds to each method's energy the zero-point and thermal terms of a rigid rotor and harmonic oscillator, with Grimme's free-rotor entropy for soft modes, at 1 mol/L. Each state is the lowest arrangement that was found for it, with no symmetry number or entropy of conformers, so values are for one bond. Changes of conformer and of hydrogen bonds, the moves of protons away from an intermediate's centre or within the reactants' and products' complexes, and a metal's uptake of water are all taken to be fast.", "barriers_and_rates": "The barrier is the largest rise in free energy along the path, from the separate reactants, their complex, or any intermediate that is reached before that rise's top. B3LYP-D4, with estimated thermal terms, judges which minima off the path are so reached. But where such a minimum seemed deep enough to raise the barrier, and its way in lay within about 30 kJ/mol of that top, ωB97M-V at 25 °C settles it for all methods. Every method's barrier is along the path that is lowest by ωB97M-V, which needn't be its own lowest. Rates are Eyring's, with no tunnelling or recrossing. The continuum is that of pure water at 25 °C at every temperature, which is a rough stand-in for a hot or concentrated bath, and its own entropy is counted in the energy. Bringing molecules together costs a gas's entropy here, so a barrier from the separate reactants probably grows too fast with temperature, by roughly 15 kJ/mol in 100 K, and these rates give no reliable activation energy."}, "known_errors": "These calculations missed their check against measurements, in every method. On 31 measured rates of molecules in water, ωB97M-V's barriers are 13 kJ/mol (17%) off on average, which is over a hundredfold in rate. It orders 49 of 53 clearly different pairs of molecules' rates rightly, but its differences are about as far off as the measured ones are large. Against 19 etch rates of Si, Ge and their compounds, each taken as one site's barrier, it's 27 kJ/mol (30%) off, and orders only 16 of 21 clear pairs rightly, so it doesn't predict selectivities. Its 22 activation energies are 30 kJ/mol (51%) too low on average. No molecule tested an oxidation, fluoride's attack on Si, or any bond of Si or Ge but Si–O, and nothing tested HfO₂, ZrO₂, a low-k film or any III–V compound but AlN. In our own tests, three new searches in place of the one, with an earlier and less thorough way of following them up, moved 102 barriers by 4 kJ/mol (6%) on average, 13 of them by over 10, and by at most 26. Converging and vibrating the structures again in a triple-zeta basis on every atom moved 21 smaller cases' barriers by 1.2 kJ/mol (1.4%) on average, and by at most 4. The forces leave out the grid's response. Adding it, on a finer grid, moved 34 structures' free energies by 0.3 kJ/mol on average (0.4% of a typical barrier), and by at most 3.", "separate_reactants": {"about": "The zero of every level is the cluster alone at 1 mol/L, and the etchant together with its waters at 1 mol/L, each in the continuum. The etchant's waters are arranged as in a further search, for forms with fewer hydrogen bonds, whose softer vibrations lower the free energy. ", "cluster": {"centre": "Ge6", "centre's_charge": 1.8, "centre's_neighbours": [{"atoms": "Ge6–O5", "group": "O(Ge), which leaves", "length_ang": 1.78, "bond_order": 0.73, "charge": -0.94, "hydrogen_bonds_accepted": 0}, {"atoms": "Ge6–O7", "group": "OH", "length_ang": 1.769, "bond_order": 0.79, "charge": -0.87, "hydrogen_bonds_accepted": 0, "angle_from_the_leaving_atom": 110}, {"atoms": "Ge6–O8", "group": "OH", "length_ang": 1.774, "bond_order": 0.78, "charge": -0.88, "hydrogen_bonds_accepted": 0, "angle_from_the_leaving_atom": 110}, {"atoms": "Ge6–O9", "group": "OH", "length_ang": 1.768, "bond_order": 0.79, "charge": -0.87, "hydrogen_bonds_accepted": 0, "angle_from_the_leaving_atom": 111}], "highest_filled_eV": -11.494, "lowest_empty_eV": 0.254}, "etchant_with_its_waters": {"molecules": "H₃PO₄ + 2 H₂O", "highest_filled_eV": -11.094}}, "mechanism": "associative: the centre takes a new group, and the bond breaks afterwards", "lowest_path_found": [{"point": "the reactants' complex", "molecules": "Ge₂H₆O₇ + H₃PO₄ + 2 H₂O", "free_energy_at_25_C_kJ_per_mol": {"ωB97M-V": 6.7, "PBE0-D3(BJ)": -2.4, "r²SCAN-D4": -5.1, "LC-ωPBE-D3(BJ)": 7.1, "ωB97M-V in C-PCM": 12.0}, "energy_without_thermal_terms_by_ωB97M-V_kJ_per_mol": -78.8, "centre": "Ge6", "centre's_charge": 1.79, "centre's_neighbours": [{"atoms": "Ge6–O5", "group": "O(Ge), which leaves", "length_ang": 1.775, "bond_order": 0.74, "charge": -0.93, "hydrogen_bonds_accepted": 0}, {"atoms": "Ge6–O7", "group": "OH", "length_ang": 1.785, "bond_order": 0.73, "charge": -0.84, "hydrogen_bonds_accepted": 1, "angle_from_the_leaving_atom": 110}, {"atoms": "Ge6–O8", "group": "OH", "length_ang": 1.765, "bond_order": 0.8, "charge": -0.88, "hydrogen_bonds_accepted": 0, "angle_from_the_leaving_atom": 113}, {"atoms": "Ge6–O9", "group": "OH", "length_ang": 1.766, "bond_order": 0.8, "charge": -0.86, "hydrogen_bonds_accepted": 0, "angle_from_the_leaving_atom": 103}]}, {"point": "saddle 1", "what": "Between the two ends of its descents, Ge6–O14 forms.", "unstable_mode_per_cm": "65i", "that_mode_mostly_changes": ["Ge6–O14"], "free_energy_at_25_C_kJ_per_mol": {"ωB97M-V": 26.5, "PBE0-D3(BJ)": 24.6, "r²SCAN-D4": 20.4, "LC-ωPBE-D3(BJ)": 30.7, "ωB97M-V in C-PCM": 16.8}, "energy_without_thermal_terms_by_ωB97M-V_kJ_per_mol": -53.6, "centre": "Ge6", "centre's_charge": 1.77, "centre's_neighbours": [{"atoms": "Ge6–O5", "group": "O(Ge), which leaves", "length_ang": 1.792, "bond_order": 0.69, "charge": -0.91, "hydrogen_bonds_accepted": 1}, {"atoms": "Ge6–O7", "group": "OH", "length_ang": 1.768, "bond_order": 0.8, "charge": -0.86, "hydrogen_bonds_accepted": 0, "angle_from_the_leaving_atom": 119}, {"atoms": "Ge6–O8", "group": "OH", "length_ang": 1.799, "bond_order": 0.72, "charge": -0.86, "hydrogen_bonds_accepted": 1, "angle_from_the_leaving_atom": 98}, {"atoms": "Ge6–O9", "group": "OH", "length_ang": 1.78, "bond_order": 0.76, "charge": -0.83, "hydrogen_bonds_accepted": 1, "angle_from_the_leaving_atom": 110}, {"atoms": "Ge6–O14", "group": "O(P)", "length_ang": 2.567, "bond_order": 0.13, "charge": -1.04, "hydrogen_bonds_accepted": 0, "angle_from_the_leaving_atom": 79}]}, {"point": "intermediate 1", "what": "an adduct", "molecules": "Ge₂H₈PO₁₁⁻ + H₃O⁺ + H₂O", "free_energy_at_25_C_kJ_per_mol": {"ωB97M-V": 19.7, "PBE0-D3(BJ)": 16.2, "r²SCAN-D4": 7.3, "LC-ωPBE-D3(BJ)": 22.1, "ωB97M-V in C-PCM": 15.4}, "energy_without_thermal_terms_by_ωB97M-V_kJ_per_mol": -68.9, "centre": "Ge6", "centre's_charge": 1.74, "centre's_neighbours": [{"atoms": "Ge6–O5", "group": "O(Ge), which leaves", "length_ang": 1.809, "bond_order": 0.67, "charge": -0.93, "hydrogen_bonds_accepted": 0}, {"atoms": "Ge6–O7", "group": "OH", "length_ang": 1.839, "bond_order": 0.66, "charge": -0.91, "hydrogen_bonds_accepted": 0, "angle_from_the_leaving_atom": 94}, {"atoms": "Ge6–O8", "group": "OH", "length_ang": 1.823, "bond_order": 0.66, "charge": -0.82, "hydrogen_bonds_accepted": 1, "angle_from_the_leaving_atom": 115}, {"atoms": "Ge6–O9", "group": "OH", "length_ang": 1.81, "bond_order": 0.7, "charge": -0.84, "hydrogen_bonds_accepted": 1, "angle_from_the_leaving_atom": 122}, {"atoms": "Ge6–O14", "group": "O(P)", "length_ang": 1.97, "bond_order": 0.43, "charge": -0.97, "hydrogen_bonds_accepted": 0, "angle_from_the_leaving_atom": 87}]}, {"point": "saddle 2", "what": "Between the two ends of its descents, H28 moves from O16 to O5.", "unstable_mode_per_cm": "542i", "that_mode_mostly_changes": ["O5–H28", "O16–H28"], "free_energy_at_25_C_kJ_per_mol": {"ωB97M-V": 39.3, "PBE0-D3(BJ)": 31.9, "r²SCAN-D4": 20.9, "LC-ωPBE-D3(BJ)": 39.4, "ωB97M-V in C-PCM": 38.7}, "energy_without_thermal_terms_by_ωB97M-V_kJ_per_mol": -40.9, "centre": "Ge6", "centre's_charge": 1.74, "centre's_neighbours": [{"atoms": "Ge6–O5", "group": "O(Ge), which leaves", "length_ang": 2.015, "bond_order": 0.43, "charge": -0.86, "hydrogen_bonds_accepted": 1}, {"atoms": "Ge6–O7", "group": "OH", "length_ang": 1.801, "bond_order": 0.72, "charge": -0.84, "hydrogen_bonds_accepted": 1, "angle_from_the_leaving_atom": 87}, {"atoms": "Ge6–O8", "group": "OH", "length_ang": 1.849, "bond_order": 0.63, "charge": -0.86, "hydrogen_bonds_accepted": 1, "angle_from_the_leaving_atom": 174}, {"atoms": "Ge6–O9", "group": "OH", "length_ang": 1.79, "bond_order": 0.76, "charge": -0.86, "hydrogen_bonds_accepted": 0, "angle_from_the_leaving_atom": 88}, {"atoms": "Ge6–O14", "group": "O(P)", "length_ang": 1.833, "bond_order": 0.59, "charge": -0.94, "hydrogen_bonds_accepted": 0, "angle_from_the_leaving_atom": 87}], "other_changing_bonds": [{"atoms": "O5–H28", "length_ang": 1.248, "bond_order": 0.38}, {"atoms": "O16–H28", "length_ang": 1.174, "bond_order": 0.45}]}, {"point": "intermediate 2", "what": "an adduct", "molecules": "Ge₂H₉PO₁₁ + 2 H₂O", "free_energy_at_25_C_kJ_per_mol": {"ωB97M-V": 25.0, "PBE0-D3(BJ)": 25.5, "r²SCAN-D4": 17.2, "LC-ωPBE-D3(BJ)": 28.6, "ωB97M-V in C-PCM": 20.2}, "energy_without_thermal_terms_by_ωB97M-V_kJ_per_mol": -58.5, "centre": "Ge6", "centre's_charge": 1.75, "centre's_neighbours": [{"atoms": "Ge6–O5", "group": "OH(Ge), which leaves", "length_ang": 2.094, "bond_order": 0.34, "charge": -0.8, "hydrogen_bonds_accepted": 0}, {"atoms": "Ge6–O7", "group": "OH", "length_ang": 1.836, "bond_order": 0.66, "charge": -0.85, "hydrogen_bonds_accepted": 1, "angle_from_the_leaving_atom": 175}, {"atoms": "Ge6–O8", "group": "OH", "length_ang": 1.793, "bond_order": 0.73, "charge": -0.84, "hydrogen_bonds_accepted": 0, "angle_from_the_leaving_atom": 80}, {"atoms": "Ge6–O9", "group": "OH", "length_ang": 1.781, "bond_order": 0.77, "charge": -0.86, "hydrogen_bonds_accepted": 0, "angle_from_the_leaving_atom": 84}, {"atoms": "Ge6–O14", "group": "O(P)", "length_ang": 1.812, "bond_order": 0.62, "charge": -0.94, "hydrogen_bonds_accepted": 0, "angle_from_the_leaving_atom": 85}]}, {"point": "saddle 3", "what": "Between the two ends of its descents, Ge6–O5 breaks.", "unstable_mode_per_cm": "65i", "that_mode_mostly_changes": ["O5–Ge6"], "free_energy_at_25_C_kJ_per_mol": {"ωB97M-V": 28.8, "PBE0-D3(BJ)": 28.4, "r²SCAN-D4": 23.3, "LC-ωPBE-D3(BJ)": 33.2, "ωB97M-V in C-PCM": 24.6}, "energy_without_thermal_terms_by_ωB97M-V_kJ_per_mol": -51.0, "centre": "Ge6", "centre's_charge": 1.79, "centre's_neighbours": [{"atoms": "Ge6–O5", "group": "OH(Ge), which leaves", "length_ang": 2.573, "bond_order": 0.13, "charge": -0.84, "hydrogen_bonds_accepted": 0}, {"atoms": "Ge6–O7", "group": "OH", "length_ang": 1.799, "bond_order": 0.72, "charge": -0.84, "hydrogen_bonds_accepted": 1, "angle_from_the_leaving_atom": 176}, {"atoms": "Ge6–O8", "group": "OH", "length_ang": 1.774, "bond_order": 0.77, "charge": -0.83, "hydrogen_bonds_accepted": 1, "angle_from_the_leaving_atom": 75}, {"atoms": "Ge6–O9", "group": "OH", "length_ang": 1.765, "bond_order": 0.81, "charge": -0.85, "hydrogen_bonds_accepted": 0, "angle_from_the_leaving_atom": 75}, {"atoms": "Ge6–O14", "group": "O(P)", "length_ang": 1.789, "bond_order": 0.66, "charge": -0.94, "hydrogen_bonds_accepted": 0, "angle_from_the_leaving_atom": 78}]}, {"point": "the products' complex", "molecules": "GeH₅PO₇ + GeH₄O₄ + 2 H₂O", "free_energy_at_25_C_kJ_per_mol": {"ωB97M-V": 13.6, "PBE0-D3(BJ)": 5.0, "r²SCAN-D4": 5.1, "LC-ωPBE-D3(BJ)": 13.2, "ωB97M-V in C-PCM": 19.3}, "energy_without_thermal_terms_by_ωB97M-V_kJ_per_mol": -68.4, "centre": "Ge6", "centre's_charge": 1.81, "centre's_neighbours": [{"atoms": "Ge6–O5", "group": "OH(Ge), which leaves", "length_ang": 3.485, "bond_order": 0, "charge": -0.85, "hydrogen_bonds_accepted": 1}, {"atoms": "Ge6–O7", "group": "OH", "length_ang": 1.77, "bond_order": 0.79, "charge": -0.82, "hydrogen_bonds_accepted": 1}, {"atoms": "Ge6–O8", "group": "OH", "length_ang": 1.75, "bond_order": 0.84, "charge": -0.87, "hydrogen_bonds_accepted": 0}, {"atoms": "Ge6–O9", "group": "OH", "length_ang": 1.775, "bond_order": 0.76, "charge": -0.83, "hydrogen_bonds_accepted": 1}, {"atoms": "Ge6–O14", "group": "O(P)", "length_ang": 1.789, "bond_order": 0.67, "charge": -0.94, "hydrogen_bonds_accepted": 0}]}], "barrier": {"at_25_C_kJ_per_mol": {"ωB97M-V": 39.3, "PBE0-D3(BJ)": 34.3, "r²SCAN-D4": 28.4, "LC-ωPBE-D3(BJ)": 39.4, "ωB97M-V in C-PCM": 38.7}, "range_over_the_methods_kJ_per_mol": 11.0, "that_range_as_percent_of_ωB97M-V's_barrier": 28, "by_ωB97M-V_it_runs": "from the separate reactants to saddle 2", "its_parts_by_ωB97M-V_kJ_per_mol": {"energy_in_a_vacuum": -110.1, "the_continuum": 69.3, "zero_point_energy": 8.9, "thermal_enthalpy": -10.1, "minus_T_times_entropy": 81.5}, "the_same_rise_by_the_structures'_B3LYP-D4_kJ_per_mol": 18.7}, "rates": [{"celsius": 25, "barrier_by_ωB97M-V_kJ_per_mol": 39.3, "log10_of_the_rate_per_second_with_1_mol_per_L_of_etchant": {"ωB97M-V": 5.9, "PBE0-D3(BJ)": 6.8, "r²SCAN-D4": 7.8, "LC-ωPBE-D3(BJ)": 5.9, "ωB97M-V in C-PCM": 6.0}, "log10_of_the_dilute_rate_constant_from_the_separate_reactants_by_ωB97M-V_L_per_mol_s": 5.9}, {"celsius": 80, "barrier_by_ωB97M-V_kJ_per_mol": 53.8, "log10_of_the_rate_per_second_with_1_mol_per_L_of_etchant": {"ωB97M-V": 4.9, "PBE0-D3(BJ)": 6.0, "r²SCAN-D4": 7.5, "LC-ωPBE-D3(BJ)": 4.9, "ωB97M-V in C-PCM": 5.0}}, {"celsius": 160, "barrier_by_ωB97M-V_kJ_per_mol": 74.7, "log10_of_the_rate_per_second_with_1_mol_per_L_of_etchant": {"ωB97M-V": 4.0, "PBE0-D3(BJ)": 4.8, "r²SCAN-D4": 6.2, "LC-ωPBE-D3(BJ)": 3.9, "ωB97M-V in C-PCM": 4.0}}], "another_path": {"mechanism": "associative: the centre takes a new group, and the bond breaks afterwards", "points": ["the reactants' complex", "saddle 1", "intermediate 1", {"point": "saddle 4", "what": "Between the two ends of its descents, H27 moves from O15 to O9.", "unstable_mode_per_cm": "192i", "that_mode_mostly_changes": ["O15–H27", "O9–H27"], "free_energy_at_25_C_kJ_per_mol": {"ωB97M-V": 28.9, "PBE0-D3(BJ)": 23.2, "r²SCAN-D4": 15.1, "LC-ωPBE-D3(BJ)": 28.4, "ωB97M-V in C-PCM": 24.0}, "energy_without_thermal_terms_by_ωB97M-V_kJ_per_mol": -46.2, "centre": "Ge6", "centre's_charge": 1.75, "centre's_neighbours": [{"atoms": "Ge6–O5", "group": "O(Ge), which leaves", "length_ang": 1.814, "bond_order": 0.66, "charge": -0.91, "hydrogen_bonds_accepted": 1}, {"atoms": "Ge6–O7", "group": "OH", "length_ang": 1.787, "bond_order": 0.76, "charge": -0.87, "hydrogen_bonds_accepted": 0, "angle_from_the_leaving_atom": 125}, {"atoms": "Ge6–O8", "group": "OH", "length_ang": 1.847, "bond_order": 0.64, "charge": -0.87, "hydrogen_bonds_accepted": 1, "angle_from_the_leaving_atom": 92}, {"atoms": "Ge6–O9", "group": "OH₂", "length_ang": 1.869, "bond_order": 0.56, "charge": -0.7, "hydrogen_bonds_accepted": 0, "angle_from_the_leaving_atom": 115}, {"atoms": "Ge6–O14", "group": "O(P)", "length_ang": 1.921, "bond_order": 0.5, "charge": -0.97, "hydrogen_bonds_accepted": 0, "angle_from_the_leaving_atom": 89}], "other_changing_bonds": [{"atoms": "O9–H27", "length_ang": 1.131, "bond_order": 0.49}, {"atoms": "O15–H27", "length_ang": 1.304, "bond_order": 0.34}]}, {"point": "intermediate 3", "what": "an adduct", "molecules": "Ge₂H₉PO₁₁ + 2 H₂O", "free_energy_at_25_C_kJ_per_mol": {"ωB97M-V": 14.7, "PBE0-D3(BJ)": 15.0, "r²SCAN-D4": 8.4, "LC-ωPBE-D3(BJ)": 20.6, "ωB97M-V in C-PCM": 20.7}, "energy_without_thermal_terms_by_ωB97M-V_kJ_per_mol": -80.5, "centre": "Ge6", "centre's_charge": 1.75, "centre's_neighbours": [{"atoms": "Ge6–O5", "group": "O(Ge), which leaves", "length_ang": 1.777, "bond_order": 0.72, "charge": -0.94, "hydrogen_bonds_accepted": 0}, {"atoms": "Ge6–O7", "group": "OH₂", "length_ang": 2.057, "bond_order": 0.36, "charge": -0.69, "hydrogen_bonds_accepted": 0, "angle_from_the_leaving_atom": 85}, {"atoms": "Ge6–O8", "group": "OH", "length_ang": 1.776, "bond_order": 0.78, "charge": -0.86, "hydrogen_bonds_accepted": 0, "angle_from_the_leaving_atom": 117}, {"atoms": "Ge6–O9", "group": "OH", "length_ang": 1.795, "bond_order": 0.73, "charge": -0.83, "hydrogen_bonds_accepted": 1, "angle_from_the_leaving_atom": 121}, {"atoms": "Ge6–O12", "group": "O(P)", "length_ang": 1.901, "bond_order": 0.52, "charge": -0.96, "hydrogen_bonds_accepted": 0, "angle_from_the_leaving_atom": 96}]}, {"point": "saddle 5", "what": "Between the two ends of its descents, H24 moves from O12 to O15 and H27 moves from O15 to O5.", "unstable_mode_per_cm": "302i", "that_mode_mostly_changes": ["O15–H27", "O5–H27"], "free_energy_at_25_C_kJ_per_mol": {"ωB97M-V": 43.2, "PBE0-D3(BJ)": 38.0, "r²SCAN-D4": 27.7, "LC-ωPBE-D3(BJ)": 42.8, "ωB97M-V in C-PCM": 51.9}, "energy_without_thermal_terms_by_ωB97M-V_kJ_per_mol": -39.6, "centre": "Ge6", "centre's_charge": 1.76, "centre's_neighbours": [{"atoms": "Ge6–O5", "group": "OH(Ge), which leaves", "length_ang": 1.96, "bond_order": 0.46, "charge": -0.82, "hydrogen_bonds_accepted": 0}, {"atoms": "Ge6–O7", "group": "OH₂", "length_ang": 1.992, "bond_order": 0.43, "charge": -0.69, "hydrogen_bonds_accepted": 0, "angle_from_the_leaving_atom": 178}, {"atoms": "Ge6–O8", "group": "OH", "length_ang": 1.783, "bond_order": 0.75, "charge": -0.84, "hydrogen_bonds_accepted": 1, "angle_from_the_leaving_atom": 88}, {"atoms": "Ge6–O9", "group": "OH", "length_ang": 1.773, "bond_order": 0.79, "charge": -0.85, "hydrogen_bonds_accepted": 0, "angle_from_the_leaving_atom": 93}, {"atoms": "Ge6–O14", "group": "O(P)", "length_ang": 1.783, "bond_order": 0.68, "charge": -0.95, "hydrogen_bonds_accepted": 0, "angle_from_the_leaving_atom": 92}], "other_changing_bonds": [{"atoms": "O5–H27", "length_ang": 1.139, "bond_order": 0.49}, {"atoms": "O12–H24", "length_ang": 1.601, "bond_order": 0.15}, {"atoms": "O15–H27", "length_ang": 1.295, "bond_order": 0.34}]}, {"point": "intermediate 4", "what": "an adduct", "molecules": "Ge₂H₉PO₁₁ + 2 H₂O", "free_energy_at_25_C_kJ_per_mol": {"ωB97M-V": 43.2, "PBE0-D3(BJ)": 39.0, "r²SCAN-D4": 29.7, "LC-ωPBE-D3(BJ)": 43.8, "ωB97M-V in C-PCM": 52.5}, "energy_without_thermal_terms_by_ωB97M-V_kJ_per_mol": -40.3, "centre": "Ge6", "centre's_charge": 1.77, "centre's_neighbours": [{"atoms": "Ge6–O5", "group": "OH(Ge), which leaves", "length_ang": 1.988, "bond_order": 0.43, "charge": -0.8, "hydrogen_bonds_accepted": 0}, {"atoms": "Ge6–O7", "group": "OH₂", "length_ang": 1.977, "bond_order": 0.44, "charge": -0.69, "hydrogen_bonds_accepted": 0, "angle_from_the_leaving_atom": 178}, {"atoms": "Ge6–O8", "group": "OH", "length_ang": 1.77, "bond_order": 0.8, "charge": -0.85, "hydrogen_bonds_accepted": 0, "angle_from_the_leaving_atom": 92}, {"atoms": "Ge6–O9", "group": "OH", "length_ang": 1.781, "bond_order": 0.75, "charge": -0.83, "hydrogen_bonds_accepted": 1, "angle_from_the_leaving_atom": 88}, {"atoms": "Ge6–O14", "group": "O(P)", "length_ang": 1.779, "bond_order": 0.69, "charge": -0.95, "hydrogen_bonds_accepted": 0, "angle_from_the_leaving_atom": 91}]}, {"point": "saddle 6", "what": "Between the two ends of its descents, H28 moves from O7 to O16 and H29 moves from O16 to O10.", "unstable_mode_per_cm": "595i", "that_mode_mostly_changes": ["O16–H28", "O7–H28"], "free_energy_at_25_C_kJ_per_mol": {"ωB97M-V": 43.0, "PBE0-D3(BJ)": 36.6, "r²SCAN-D4": 26.1, "LC-ωPBE-D3(BJ)": 42.1, "ωB97M-V in C-PCM": 50.4}, "energy_without_thermal_terms_by_ωB97M-V_kJ_per_mol": -36.3, "note": "By ωB97M-V, with the thermal terms, it lies under a neighbouring minimum, and so is no barrier from that side.", "centre": "Ge6", "centre's_charge": 1.76, "centre's_neighbours": [{"atoms": "Ge6–O5", "group": "OH(Ge), which leaves", "length_ang": 2.061, "bond_order": 0.37, "charge": -0.8, "hydrogen_bonds_accepted": 0}, {"atoms": "Ge6–O7", "group": "OH₂", "length_ang": 1.899, "bond_order": 0.53, "charge": -0.75, "hydrogen_bonds_accepted": 0, "angle_from_the_leaving_atom": 177}, {"atoms": "Ge6–O8", "group": "OH", "length_ang": 1.773, "bond_order": 0.79, "charge": -0.86, "hydrogen_bonds_accepted": 0, "angle_from_the_leaving_atom": 89}, {"atoms": "Ge6–O9", "group": "OH", "length_ang": 1.786, "bond_order": 0.74, "charge": -0.84, "hydrogen_bonds_accepted": 1, "angle_from_the_leaving_atom": 85}, {"atoms": "Ge6–O14", "group": "O(P)", "length_ang": 1.785, "bond_order": 0.67, "charge": -0.95, "hydrogen_bonds_accepted": 0, "angle_from_the_leaving_atom": 87}], "other_changing_bonds": [{"atoms": "O7–H28", "length_ang": 1.205, "bond_order": 0.42}, {"atoms": "O10–H29", "length_ang": 1.554, "bond_order": 0.18}, {"atoms": "O16–H28", "length_ang": 1.212, "bond_order": 0.41}, {"atoms": "O16–H29", "length_ang": 1.026, "bond_order": 0.66}]}, "intermediate 2", "saddle 3", "the products' complex"], "barrier_at_25_C_kJ_per_mol": {"ωB97M-V": 43.2, "PBE0-D3(BJ)": 41.4, "r²SCAN-D4": 34.8, "LC-ωPBE-D3(BJ)": 43.8, "ωB97M-V in C-PCM": 52.5}}, "net_reaction": {"about": "That bond's reaction with the neutral reagent, between separate molecules in the continuum with no explicit water, each at 1 mol/L but for water, which is pure. Against eight measured equilibria, ωB97M-V's net reactions are 28 kJ/mol (109%) too favourable for the four in which HF replaces a borate's OH, and 6 (47%) off on average for the rest.", "smiles": "O=P(O)(O)O + [OH][Ge]([OH])([OH])[O][Ge]([OH])([OH])[OH] >> O=P(O)(O)[O][Ge]([OH])([OH])[OH] + [OH][Ge]([OH])([OH])[OH]", "free_energy_at_25_C_kJ_per_mol": {"ωB97M-V": -1.2, "PBE0-D3(BJ)": -1.5, "r²SCAN-D4": -0.5, "LC-ωPBE-D3(BJ)": -1.7, "CCSD(T)": -0.3, "ωB97M-V in C-PCM": 4.0}, "energy_without_thermal_terms_by_ωB97M-V_kJ_per_mol": -1.3}, "other_saddles_or_held_points": {"about": "These are the structures' own B3LYP-D4 energies, with no thermal terms, above the reactants' complex. None is on the paths above.", "list": [{"between": ["intermediate 3", "intermediate 2"], "is_a_saddle": true, "energy_kJ_per_mol": 40.5, "changing_bonds_ang": ["O–H 1.04", "O–H 1.21", "O–H 1.55", "O–H 1.49", "O–H 1.21", "O–H 1.03"]}]}, "starts_in_the_search": 10299, "series": ["Ge–OGe(OH)₃, with OH or F on the centre, in which what changes is the number of F groups on the centre", "Ge(OH)₃ bound to a bridge or a halogen, in which what changes is the group that leaves", "M(OH)₃–OM(OH)₃, in which what changes is the element M", "Ge(OH)₃–OGe(OH)₃ with each etchant"], "structures_ang": {"the separate cluster": ["O -1.713 0.677 0.645", "Ge -0.489 -0.357 1.429", "O 0.066 0.239 2.997", "O -1.063 -1.975 1.843", "O 0.837 -0.387 0.258", "Ge 0.955 0.186 -1.424", "O 2.352 1.255 -1.607", "O -0.570 0.955 -1.904", "O 1.410 -1.136 -2.508", "H -2.595 0.633 1.051", "H 0.411 1.146 2.950", "H -1.401 -2.460 1.071", "H 2.268 2.072 -1.087", "H -1.192 0.974 -1.143", "H 0.725 -1.821 -2.571"], "the reactants' complex": ["O -0.725 3.607 0.677", "Ge -0.286 1.958 0.237", "O 1.479 1.770 0.177", "O -1.006 0.962 1.525", "O -1.018 1.570 -1.332", "Ge -1.004 0.084 -2.301", "O -1.609 -1.281 -1.323", "O 0.607 -0.361 -2.870", "O -2.045 0.495 -3.668", "O 2.473 -2.934 0.876", "P 1.415 -1.828 0.476", "O 1.933 -0.839 -0.516", "O 1.020 -1.192 1.849", "O 0.166 -2.625 -0.010", "O -3.206 -0.484 0.636", "O 2.468 0.772 2.588", "H -0.547 4.251 -0.029", "H 1.718 0.865 -0.155", "H -0.439 0.194 1.741", "H -2.291 -0.995 -0.642", "H 1.178 -0.589 -2.094", "H -2.534 0.117 1.034", "H 2.897 -3.391 0.127", "H -2.152 -0.241 -4.293", "H 1.640 -0.445 2.204", "H -0.534 -2.092 -0.530", "H -3.937 0.093 0.366", "H 2.199 1.367 1.852", "H 2.139 1.192 3.398"], "saddle 1": ["O 1.994 2.438 -2.070", "Ge 0.324 1.959 -1.754", "O -0.079 0.718 -2.958", "O -0.788 3.335 -1.741", "O 0.207 1.115 -0.189", "Ge -1.228 0.951 0.873", "O -2.635 0.072 0.262", "O -1.791 2.659 0.823", "O -0.705 0.603 2.539", "O 1.090 -3.040 -0.655", "P 0.869 -2.028 0.514", "O 1.368 -2.839 1.754", "O 1.889 -0.835 0.316", "O -0.523 -1.507 0.639", "O 0.701 -1.431 3.826", "O 0.521 -2.006 -2.945", "H 2.256 3.234 -1.577", "H -0.003 1.028 -3.876", "H -1.295 3.328 -0.896", "H -2.396 -0.871 0.191", "H -2.725 2.764 1.068", "H -0.750 1.407 3.086", "H 0.860 -2.651 -1.575", "H 1.139 -2.360 2.627", "H 1.396 0.009 0.103", "H 0.171 -0.714 3.405", "H 0.087 -1.885 4.424", "H 0.320 -1.043 -2.890", "H -0.275 -2.410 -3.325"], "intermediate 1": ["O -1.258 3.869 -0.283", "Ge -0.875 2.171 0.058", "O 0.747 2.076 0.816", "O -2.161 1.634 1.172", "O -0.947 1.233 -1.417", "Ge -0.527 -0.503 -1.701", "O -0.769 -0.402 -3.522", "O 1.257 -0.877 -1.753", "O -1.756 -1.824 -1.560", "O 0.204 -1.852 2.450", "P -0.799 -1.572 1.383", "O -2.104 -0.892 1.977", "O -1.296 -2.942 0.758", "O -0.304 -0.664 0.249", "O 2.581 0.374 0.055", "O 2.759 -1.209 2.017", "H -0.579 4.303 -0.827", "H 1.050 2.931 1.167", "H -2.321 2.262 1.897", "H -0.366 0.399 -3.890", "H 1.590 -0.839 -2.664", "H -2.095 -2.093 -2.429", "H 1.820 -1.499 2.195", "H -2.184 0.074 1.722", "H -1.626 -2.779 -0.170", "H 1.912 1.070 0.351", "H 2.115 -0.140 -0.699", "H 2.686 -0.291 0.854", "H 3.247 -2.017 1.795"], "saddle 2": ["O 0.093 2.087 2.751", "Ge 0.798 2.283 1.148", "O 2.162 3.396 1.335", "O -0.360 2.942 -0.051", "O 1.301 0.704 0.505", "Ge 0.418 -1.070 0.873", "O 0.425 -0.606 2.613", "O -0.492 -2.669 1.058", "O 1.823 -1.853 0.087", "O -2.045 1.405 -1.409", "P -1.471 -0.060 -1.441", "O -0.359 -0.242 -2.425", "O -2.733 -0.919 -1.769", "O -1.057 -0.392 0.022", "O -2.429 -3.243 -0.733", "O 1.898 0.829 -1.834", "H 0.085 1.118 2.950", "H 2.500 3.725 0.485", "H -0.639 3.855 0.134", "H -0.074 -1.257 3.133", "H 0.096 -3.393 1.323", "H 2.560 -1.237 -0.053", "H -1.442 2.048 -0.928", "H 1.053 0.391 -2.198", "H -2.655 -1.883 -1.409", "H -2.088 -3.893 -1.366", "H -1.690 -3.092 -0.080", "H 1.680 0.787 -0.681", "H 2.643 0.240 -2.043"], "intermediate 2": ["O -2.701 -2.403 1.118", "Ge -1.532 -1.271 1.786", "O -1.354 -1.798 3.461", "O -2.029 0.443 1.692", "O 0.042 -1.381 0.926", "Ge 0.266 -0.923 -1.105", "O 0.442 -0.369 -2.847", "O -1.523 -0.957 -0.997", "O 1.212 -2.432 -1.140", "O 1.429 2.963 -0.874", "P 0.938 1.881 0.141", "O 1.603 2.010 1.464", "O -0.626 2.072 0.181", "O 1.233 0.493 -0.519", "O 1.925 -0.525 2.451", "O 0.782 2.283 -3.269", "H -2.733 -2.273 0.152", "H -0.722 -1.256 3.963", "H -2.388 0.787 2.528", "H -0.062 -0.911 -3.474", "H -1.941 -0.552 -1.774", "H 1.601 -2.554 -2.022", "H -0.062 2.675 -3.543", "H 1.923 0.425 2.173", "H -1.140 1.470 0.800", "H 2.809 -0.859 2.231", "H 0.837 -1.105 1.516", "H 0.604 1.309 -3.174", "H 1.169 2.757 -1.847"], "saddle 3": ["O -2.846 -2.174 0.884", "Ge -1.573 -1.386 1.818", "O -1.704 -2.160 3.407", "O -1.775 0.390 1.975", "O -0.016 -1.607 1.015", "Ge 0.293 -0.819 -1.415", "O 0.550 -0.153 -3.067", "O -1.464 -0.863 -1.175", "O 1.111 -2.383 -1.349", "O 1.444 2.908 -0.767", "P 0.950 1.791 0.200", "O 1.639 1.851 1.513", "O -0.609 1.980 0.266", "O 1.224 0.411 -0.509", "O 2.005 -0.684 2.469", "O 0.775 2.556 -3.213", "H -2.702 -1.942 -0.055", "H -1.158 -1.725 4.082", "H -2.615 0.668 2.377", "H 0.044 -0.618 -3.754", "H -1.916 -0.283 -1.812", "H 1.574 -2.551 -2.188", "H 1.493 2.785 -3.823", "H 1.804 -0.723 3.417", "H -1.091 1.386 0.924", "H 1.932 0.272 2.225", "H 0.758 -1.299 1.576", "H 1.183 2.801 -1.758", "H 0.689 1.570 -3.260"], "the products' complex": ["O -2.730 -1.677 0.388", "Ge -1.731 -1.401 1.812", "O -2.630 -2.232 3.091", "O -1.528 0.346 2.183", "O -0.095 -2.017 1.546", "Ge 0.391 -0.758 -1.667", "O 1.172 -0.463 -3.227", "O 0.684 -2.364 -1.037", "O -1.362 -0.480 -1.704", "O 1.358 2.907 -0.880", "P 0.966 1.779 0.120", "O 1.723 1.847 1.394", "O -0.590 1.917 0.296", "O 1.237 0.406 -0.604", "O 1.778 -0.558 2.727", "O 1.341 2.348 -3.383", "H -2.325 -1.256 -0.408", "H -2.178 -2.198 3.950", "H -2.303 0.735 2.624", "H 0.746 -0.927 -3.969", "H 0.414 -2.379 -0.079", "H -1.606 0.445 -1.880", "H 0.548 2.682 -3.831", "H 1.806 0.320 2.273", "H -0.980 1.333 1.019", "H 2.661 -0.937 2.603", "H 0.618 -1.471 1.999", "H 1.296 1.370 -3.471", "H 1.317 2.685 -1.884"], "saddle 4": ["O -0.269 0.988 -2.970", "Ge 0.273 2.056 -1.650", "O -0.814 3.406 -1.319", "O 1.870 2.742 -1.974", "O 0.309 0.974 -0.246", "Ge -1.066 0.488 0.832", "O -2.668 -0.065 0.264", "O -1.614 2.242 1.021", "O -0.644 0.386 2.649", "O 0.692 -3.015 -0.729", "P 0.879 -2.081 0.521", "O 1.323 -2.890 1.692", "O 1.970 -0.994 0.141", "O -0.451 -1.330 0.753", "O 0.594 -1.376 3.785", "O -0.072 -1.787 -2.892", "H -0.197 1.380 -3.856", "H -1.274 3.193 -0.466", "H 2.469 2.109 -2.404", "H -2.660 -1.025 0.114", "H -2.532 2.301 1.329", "H -0.701 1.218 3.149", "H 0.405 -2.527 -1.575", "H 0.926 -2.007 3.081", "H 1.528 -0.136 -0.120", "H 1.384 -1.013 4.218", "H -0.054 -0.420 3.179", "H -0.103 -0.802 -2.882", "H 0.498 -2.016 -3.642"], "intermediate 3": ["O -1.831 1.336 2.274", "Ge -0.634 1.497 0.970", "O -1.640 1.093 -0.441", "O 0.143 3.076 0.913", "O 0.602 0.254 1.210", "Ge 0.990 -1.251 0.350", "O 2.683 -0.243 -0.242", "O 2.122 -2.367 1.141", "O 0.630 -1.425 -1.400", "O -2.596 -1.419 -0.276", "P -2.072 -2.223 0.986", "O -0.525 -2.232 0.942", "O -2.519 -1.403 2.274", "O -2.679 -3.570 1.031", "O 0.093 1.027 -2.502", "O 2.018 2.212 -0.997", "H -1.490 1.591 3.149", "H -1.112 1.140 -1.284", "H 0.908 3.012 0.291", "H -2.280 -0.444 2.323", "H 1.630 -3.090 1.564", "H -0.160 -1.975 -1.537", "H -2.263 -0.480 -0.380", "H 1.373 1.948 -1.699", "H 2.502 0.702 -0.539", "H 0.335 0.092 -2.292", "H -0.120 1.059 -3.447", "H 2.692 2.754 -1.435", "H 3.199 -0.670 -0.947"], "saddle 5": ["O -2.749 -2.205 0.806", "Ge -1.467 -1.436 1.732", "O -1.265 -2.459 3.153", "O -1.725 0.277 2.148", "O 0.061 -1.359 0.787", "Ge 0.256 -0.741 -1.063", "O 0.515 -0.061 -2.918", "O -1.522 -0.666 -1.172", "O 1.169 -2.183 -1.541", "O 1.367 3.152 -0.581", "P 0.981 1.992 0.288", "O 1.676 1.831 1.616", "O -0.602 2.073 0.484", "O 1.241 0.655 -0.553", "O 1.932 -0.696 2.190", "O 0.729 2.474 -3.117", "H -2.710 -1.845 -0.104", "H -0.706 -2.050 3.835", "H -2.583 0.469 2.562", "H -0.040 -0.435 -3.622", "H -1.843 -0.258 -1.993", "H 1.199 -2.823 -0.811", "H 0.964 2.801 -2.203", "H 1.927 0.304 2.026", "H -0.998 1.436 1.136", "H 2.780 -1.029 1.854", "H 0.965 -1.106 1.433", "H 0.549 0.969 -3.024", "H -0.102 2.919 -3.346"], "intermediate 4": ["O -3.019 -1.856 0.490", "Ge -1.818 -1.195 1.587", "O -1.931 -2.182 3.040", "O -1.911 0.550 1.920", "O -0.173 -1.325 0.848", "Ge 0.349 -0.823 -1.003", "O 0.918 -0.284 -2.817", "O 1.159 -2.375 -1.264", "O -1.384 -0.593 -1.345", "O 1.709 2.969 -0.594", "P 1.127 1.918 0.305", "O 1.638 1.820 1.717", "O -0.456 2.128 0.285", "O 1.376 0.495 -0.391", "O 1.551 -0.699 2.524", "O 1.294 2.203 -3.133", "H -2.787 -1.553 -0.414", "H -1.476 -1.787 3.804", "H -2.773 0.858 2.246", "H 0.449 -0.677 -3.573", "H 1.015 -2.971 -0.510", "H -1.552 -0.198 -2.216", "H 0.509 2.670 -3.459", "H 1.667 0.270 2.287", "H -0.978 1.577 0.926", "H 2.411 -1.120 2.368", "H 0.604 -1.119 1.559", "H 1.027 0.740 -2.979", "H 1.455 2.559 -2.212"], "saddle 6": ["O -2.798 -2.061 0.727", "Ge -1.548 -1.301 1.707", "O -1.400 -2.110 3.266", "O -1.759 0.430 2.046", "O 0.020 -1.343 0.820", "Ge 0.353 -0.751 -1.125", "O 0.701 -0.121 -2.882", "O 1.233 -2.265 -1.406", "O -1.429 -0.680 -1.232", "O 1.457 3.067 -0.778", "P 1.036 2.004 0.205", "O 1.675 2.007 1.564", "O -0.553 2.103 0.310", "O 1.336 0.584 -0.463", "O 1.904 -0.560 2.333", "O 1.072 2.246 -3.189", "H -2.662 -1.755 -0.195", "H -1.353 -3.078 3.188", "H -2.631 0.674 2.399", "H 0.189 -0.531 -3.599", "H 1.181 -2.846 -0.630", "H -1.736 -0.286 -2.064", "H 0.278 2.682 -3.541", "H 1.658 -0.665 3.265", "H -0.984 1.518 0.988", "H 1.871 0.421 2.152", "H 0.812 -1.074 1.443", "H 0.850 1.061 -3.059", "H 1.228 2.630 -2.251"]}, "run_times": ["search by a learned potential (OrbMol-v2) plus a model of solvation (29 atoms): 907 s on 32 vCPUs (AMD EPYC).", "convergence of saddles, with the descents to their ends, by B3LYP-D4 in C-PCM water, in PySCF, 9 runs (29 atoms): 514 to 2,069 s each on 16 vCPUs (AMD EPYC, Intel Xeon).", "relaxation of the lowest candidates by B3LYP-D4 in C-PCM water, in PySCF, 8 runs (29 atoms): 75 to 929 s each on 16 vCPUs (AMD EPYC, Intel Xeon).", "vibrations by B3LYP-D4 in C-PCM water, in PySCF, 12 runs (29 atoms): 1,134 to 2,426 s each on 32 vCPUs (AMD EPYC, Intel Xeon).", "def2-TZVPD single points in PySCF, in four functionals in SMD water, and in ωB97M-V also in C-PCM and a vacuum, 15 runs (29 atoms): 890 to 1,433 s each on 8 vCPUs (AMD EPYC, Intel Xeon).", "search by a learned potential (OrbMol-v2) plus a model of solvation, 3 runs (14 to 15 atoms): 130 to 445 s each on 16 vCPUs (AMD EPYC).", "relaxation of the lowest candidates by B3LYP-D4 in C-PCM water, in PySCF, 2 runs (14 to 15 atoms): 247 to 366 s each on 8 vCPUs (Intel Xeon).", "vibrations by B3LYP-D4 in C-PCM water, in PySCF, 3 runs (14 to 15 atoms): 88 to 256 s each on 16 vCPUs (AMD EPYC, Intel Xeon).", "relaxation of the lowest candidates by B3LYP-D4 in C-PCM water, in PySCF, 3 runs (8 to 14 atoms): 66 to 160 s each on 4 vCPUs (AMD EPYC, Intel Xeon).", "search by a learned potential (OrbMol-v2) plus a model of solvation, 2 runs (8 to 9 atoms): 161 to 198 s each on 4 vCPUs (AMD EPYC, Intel Xeon).", "vibrations by B3LYP-D4 in C-PCM water, in PySCF, 2 runs (8 to 9 atoms): 79 to 126 s each on 4 vCPUs (AMD EPYC).", "def2-TZVPD single points in PySCF, in four functionals in SMD water, and in ωB97M-V also in C-PCM and a vacuum, 5 runs (8 to 15 atoms): 103 to 336 s each on 4 vCPUs (AMD EPYC, Intel Xeon)."]}